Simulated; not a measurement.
{"formula": "TiVCr", "space_group": "Cmcm", "property": "orbital make-up of the electronic states", "method": {"name": "r²SCAN, with Löwdin's projections of the states", "program": "our DFT code", "known_error": "In our tests on 61 crystals, our DFT code and VASP agreed within 0.05 eV on a centre and 1 point on a share nine times in ten, but another choice of orbitals often changes a share by 10 to 60% of itself, and typically moves a centre by 0.1 eV, or by 0.3 for an early metal's d and 0.7 for a metal's p."}, "notes": ["Our DFT code projects the states on free atoms' orbitals, made orthogonal by Löwdin's method, and our own script averages over energy, so counts and shares are approximate.", "A shell's centre is the mean energy of the middle 80% of its filled states, over all its element's atoms, and its marks are the means around their 10% and 90% points. Its count includes its share of the bonds, so a formally empty shell has one too.", "Energies are from the Fermi level, and states are counted down to −17 eV. A shell may have gaps between its marks, so its centre is a mean and needn't be a level. Weight in a distant band can pull a mark far out, and the centre too.", "Densities of states are of both spins, and are converged to about 5%, except beside narrow peaks and in dips. Those at the Fermi level are averaged over about 0.1 eV, so beside a steep edge they take in its tail.", "The rest of the states lies in shells that aren't named, such as most elements' outer s, or in no orbital, as between the atoms. Most metals' empty p shells aren't projected on, so their neighbours' counts and shares take in part of that weight.", "The remaining notes are on the crystal's structure and ground state.", "r²SCAN puts the magnetic metals Cr, Fe and Co too low in energy beside many of their compounds, so one that has been made can seem unstable, most of all where that element is among its competing phases.", "r²SCAN can give a metal moments that are too large, or that the real one lacks, and can choose the wrong order."], "structure": {"cell": {"a": 3.048, "b": 12.791, "c": 4.394}, "sites": [["Ti", "4c", 0, 0.0819, 0.25], ["V", "4c", 0, 0.7607, 0.25], ["Cr", "4c", 0, 0.409, 0.25]], "relaxed_in": "r²SCAN", "starting_structure": "a calculated one from the Alexandria database"}, "values": {"filled_shells": {"Ti 3d": {"electrons_per_atom": 2.9, "centre_eV": -1.53, "lower_mark_eV": -3.0, "upper_mark_eV": -0.3}, "V 3d": {"electrons_per_atom": 4.0, "centre_eV": -1.38, "lower_mark_eV": -2.8, "upper_mark_eV": -0.3}, "Cr 3d": {"electrons_per_atom": 5.2, "centre_eV": -1.6, "lower_mark_eV": -2.9, "upper_mark_eV": -0.4}}, "states_at_the_fermi_level_per_eV_per_atom": 1.07, "mean_states_per_eV_per_atom_in_ranges_from_the_fermi_level": {"−1.5 to 0 eV": 1.52, "−0.3 to 0 eV": 1.26, "0 to 0.3 eV": 0.94, "0 to 1.5 eV": 0.76}, "shares_at_the_fermi_level_percent": {"V 3d": 31, "Cr 3d": 29, "Ti 3d": 25, "the rest": 16}, "states_at_the_fermi_level_per_eV_per_atom_of_its_element": {"Ti 3d": 0.8, "V 3d": 0.98, "Cr 3d": 0.93}}, "ground_state": {"method": "r²SCAN", "program": "our DFT code", "energy_above_hull_meV_per_atom": 77, "magnetic_order": "antiferromagnetic"}, "notes_on_the_results": {"notes": ["Within 1.5 eV of the Fermi level the density of states, per eV and atom and averaged over about 0.1 eV, is highest (1.87) at −1.20 eV. It stays above half of that from −2.88 to +0.18 eV, which reaches beyond those 1.5 eV. Within 1.5 eV of the Fermi level it is lowest (0.53) at +0.95 eV."]}, "run_times": {"this_property": ["Our DFT code, r²SCAN single point with density of states (12 atoms, 288 k-points, 1,890-point k-mesh for the density of states, spin-polarised): 63 s on 16 vCPUs (Intel Xeon)."]}}